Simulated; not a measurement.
{"formula": "Ti8InSb2", "space_group": "C2/m", "property": "orbital make-up of the electronic states", "method": {"name": "r²SCAN, with Löwdin's projections of the states", "program": "our DFT code", "known_error": "In our tests on 61 crystals, our DFT code and VASP agreed within 0.05 eV on a centre and 1 point on a share nine times in ten, but another choice of orbitals often changes a share by 10 to 60% of itself, and typically moves a centre by 0.1 eV, or by 0.3 for an early metal's d and 0.7 for a metal's p."}, "notes": ["Our DFT code projects the states on free atoms' orbitals, made orthogonal by Löwdin's method, and our own script averages over energy, so counts and shares are approximate.", "A shell's centre is the mean energy of the middle 80% of its filled states, over all its element's atoms, and its marks are the means around their 10% and 90% points. Its count includes its share of the bonds, so a formally empty shell has one too.", "Energies are from the Fermi level, and states are counted down to −17 eV. A shell may have gaps between its marks, so its centre is a mean and needn't be a level. Weight in a distant band can pull a mark far out, and the centre too.", "Densities of states are of both spins, and are converged to about 5%, except beside narrow peaks and in dips. Those at the Fermi level are averaged over about 0.1 eV, so beside a steep edge they take in its tail.", "The rest of the states lies in shells that aren't named, such as most elements' outer s, or in no orbital, as between the atoms. Most metals' empty p shells aren't projected on, so their neighbours' counts and shares take in part of that weight.", "These states are calculated without spin–orbit coupling, which would split In 5p and Sb 5p.", "The remaining notes are on the crystal's structure and ground state.", "r²SCAN can give a metal moments that are too large, or that the real one lacks, and can choose the wrong order."], "caution": "The crystal's structure or ground state is in some doubt; see the notes after the results.", "structure": {"cell": {"a": 15.994, "b": 3.843, "c": 7.138, "beta": 110.97}, "sites": [["Ti", "4i", 0.0804, 0, 0.4523], ["Ti", "4i", 0.1762, 0, 0.9245], ["Ti", "4i", 0.3532, 0, 0.7825], ["Ti", "4i", 0.4572, 0, 0.2587], ["In", "2a", 0, 0, 0], ["Sb", "4i", 0.2924, 0, 0.3342]], "relaxed_in": "r²SCAN", "starting_structure": "a calculated one from the Alexandria database"}, "values": {"filled_shells": {"Ti 3d": {"electrons_per_atom": 3.0, "centre_eV": -1.32, "lower_mark_eV": -3.6, "upper_mark_eV": -0.3}, "In 5s": {"electrons_per_atom": 1.2, "centre_eV": -6.35, "lower_mark_eV": -7.4, "upper_mark_eV": -3.9}, "In 5p": {"electrons_per_atom": 2.8, "centre_eV": -2.44, "lower_mark_eV": -4.6, "upper_mark_eV": -0.9}, "Sb 5s": {"electrons_per_atom": 1.5, "centre_eV": -10.39, "lower_mark_eV": -11.3, "upper_mark_eV": -7.3}, "Sb 5p": {"electrons_per_atom": 3.8, "centre_eV": -3.77, "lower_mark_eV": -5.3, "upper_mark_eV": -1.7}}, "states_at_the_fermi_level_per_eV_per_atom": 0.56, "mean_states_per_eV_per_atom_in_ranges_from_the_fermi_level": {"−1.5 to 0 eV": 1.14, "−0.3 to 0 eV": 0.68, "0 to 0.3 eV": 0.66, "0 to 1.5 eV": 1.04}, "shares_at_the_fermi_level_percent": {"Ti 3d": 88, "Sb 5p": 3, "In 5p": 2, "the rest": 7}, "states_at_the_fermi_level_per_eV_per_atom_of_its_element": {"Ti 3d": 0.67, "In 5s": 0.005, "In 5p": 0.12, "Sb 5s": 0.009, "Sb 5p": 0.094}}, "ground_state": {"method": "r²SCAN", "program": "our DFT code", "energy_above_hull_meV_per_atom": 54, "magnetic_order": "antiferromagnetic"}, "notes_on_the_results": {"notes": ["Within 1.5 eV of the Fermi level the density of states, per eV and atom and averaged over about 0.1 eV, is highest (1.63) at −1.05 eV. It stays above half of that from −1.48 to −0.28 eV. Within 1.5 eV of the Fermi level it is lowest (0.56) at the Fermi level.", "The remaining notes are on the crystal's structure and ground state.", "In its magnetic order, a distortion shifts atoms by up to 0.01 Å, which is averaged out in the structure that is given."]}, "run_times": {"this_property": ["Our DFT code, r²SCAN single point with density of states (22 atoms, 180 k-points, 990-point k-mesh for the density of states, spin-polarised): 3.9 min on 16 vCPUs (AMD EPYC)."]}}